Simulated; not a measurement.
{"formula": "CaPuO4", "space_group": "R-3m", "property": "magnetic ground state among collinear orders", "method": {"name": "r²SCAN+U (U = 1 eV on Pu)", "program": "dft", "known_error": "Our tests don't give its error for the magnetic order of a compound of Np or Pu, and it can choose the wrong order, or give one to a crystal that really has none."}, "notes": ["The moments are spins alone, and a site's is that within a sphere whose radius is about 0.4 of its atom's shortest bond.", "A label such as O1 counts that element's sites, in the structure's order.", "The values with spin–orbit coupling rest on a further run, with no atom moved and the spins started along c. All the others leave it out. A small change in an actinide's spin doesn't show that the coupling matters little.", "The moments on plutonium are the spins alone, without the orbital moment, which opposes the spin and is usually as large or larger. The real moments on plutonium, and their order, may be quite different, or they may vanish.", "With spin–orbit coupling a gap in r²SCAN+U is usually too narrow, so it needn't be nearer the real one than the gap without."], "caution": "Some of these results are doubtful; see the notes after them.", "structure": {"cell": {"a": 3.901, "c": 17.224}, "sites": [["Ca", "3a", 0, 0, 0], ["Pu", "3b", 0, 0, 0.5], ["O", "6c", 0, 0, 0.1385], ["O", "6c", 0, 0, 0.3875]], "relaxed_in": "r²SCAN+U (U = 1 eV on Pu)", "starting_structure": "a calculated one, made by putting other elements into a structure from the Materials Project or the Crystallography Open Database and relaxing it with the learned potential PET-OMat"}, "values": {"magnetic_order": "antiferromagnetic", "kind_of_order_is_decided_in_this_method": false, "net_moment_μB_per_formula_unit": 0.0, "site_moments_μB": {"Pu": [2.02, -2.02], "O1": [0.09, -0.09], "O2": [0.13, -0.13]}, "with_spin_orbit": {"sizes_of_spin_moments_μB": {"Pu": 1.87}}, "without_it_on_the_same_k_points": {"sizes_of_spin_moments_μB": {"Pu": 2.02}}, "list_of_orders": [{"order": "the ground state's order (spins opposed in none of the Pu–Pu pairs at 3.81 Å, all at 6.17 Å and none at 6.92 Å)", "energy_meV_per_magnetic_atom": -0.4}, {"order": "spins opposed in none of the Pu–Pu pairs at 3.81 Å, half at 6.17 Å and none at 6.92 Å", "energy_meV_per_magnetic_atom": -0.2}, {"order": "parallel spins", "energy_meV_per_magnetic_atom": 0}, {"order": "spins opposed in half of the Pu–Pu pairs at 3.81 Å, 5/6 at 6.17 Å and half at 6.92 Å", "energy_meV_per_magnetic_atom": 8.9}, {"order": "spins opposed in all of the Pu–Pu pairs at 3.81 Å, 2/3 at 6.17 Å and all at 6.92 Å", "energy_meV_per_magnetic_atom": 14.8}]}, "ground_state": {"method": "r²SCAN+U", "program": "dft", "energy_above_hull_meV_per_atom": 34}, "notes_on_the_results": {"notes": ["By their coarse meshes of k-points, the list's energies can be several meV off.", "The magnetic order is undecided, since the lowest states are too close to rank with confidence. One of them has a net moment of 2.0 μB per formula unit, and the values are for another. Spins are parallel out to 3.90 Å, and opposed in all of the Pu–Pu pairs at 6.17 Å and in none at 6.76 Å. The spins form alternating (001) layers, 5.7 Å apart.", "This is the lowest state found from ten collinear starts. The list's distances and energies, per Pu, are from rougher runs with fewer k-points, on the structure relaxed from parallel spins. With the full k-points, and relaxed only where that promised a gain, this state lies 0.4 meV per Pu below parallel spins. Relaxing this order promised next to no gain, so its structure is the one to which the parallel start relaxed. The gap depends on the order: in r²SCAN+U and on the same k-points, another state, with a net moment of 2.0 μB per formula unit, has a gap that is 0.22 eV narrower. The list leaves out further states, from +14.8 up.", "An order of the f orbitals strains the crystal by up to 2.5% and shifts atoms by up to 0.03 Å, which is averaged out in the structure that is given. Before that averaging, Pu has 8 O (2 at 1.94, 4 at 2.27 and 2 at 2.37 Å).", "The electrons with a U may settle in several states, and this is the lowest that a search found in this cell. The orbitals with a U have less symmetry than the starting structure, and the atoms were free to follow. An order of f orbitals can distort a crystal far more here than it really does. A run that starts from free atoms' orbitals, with high parallel spins, ends instead in a metal. That lies 20 meV per atom above the lowest state that a search of the orbitals finds, with both on a starting guess that a learned potential had relaxed and DFT hadn't."]}}